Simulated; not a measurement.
{"series": "Guests making the same hops into vacancies of amorphous Ta₅₀Si₂₀N₃₀, in which only the guest changes", "guest": "B", "host": "amorphous Ta₅₀Si₂₀N₃₀", "what": "One B atom on a site of Ta, hopping into a vacancy of that site's element beside it. A real glass needn't diffuse by vacancies, which can close up, above all when it's warm.", "method": "Plane-wave PAW DFT in our DFT code, in neutral cells at the host's own lattice, with a Gaussian smearing of 0.1 eV and no vibrational terms. r²SCAN relaxed the atoms to about 0.025 eV/Å, and ran climbing-image elastic bands to 0.06, at the one k-point (¼, ¼, ¼) and without the program's default test that a top has only one unstable direction. Its energies are single points with a search for lower electronic states, on a shifted 2×2×2 mesh, with a smooth cutoff centred on 510 eV, and are extrapolated to no smearing. PBEsol and RPBE have the same structures, scaled to the host's volume in that functional, with no relaxation or search of their own, so a very low barrier can come out negative. They start from r²SCAN's state, or for a foreign guest from V to Ni afresh, with a moment on it.", "search": "The learned potential PET-MAD-S 1.6 tried 24 random vacancies, each with up to three of its nearest like atoms. 23 stayed open at both ends of a hop with a barrier, and each took its easiest such hop. r²SCAN ran 12 of them for the host's own atom, and these are among those that it confirmed. So they aren't a fair sample of all its sites, and probably favour that atom over a guest. A guest starts from that atom's band. The potential also relaxed three bowed paths for it, and r²SCAN ran the lowest that went another way, if that was about as low. Other neighbours' hops, and the vacancy's way back round the guest, weren't tried.", "definitions": "The substitution energy is that of exchanging a host atom for the guest, with both elements as reservoirs. It and the binding count from any lower state to which the host relaxed once its atom was put back (host_settled_by_eV). A vacancy's formation energy is against its own element too. The binding is positive where the guest makes the vacancy cheaper to form. The barrier is the path's top over its start. The activation over the host's own atom is the guest's barrier, less that atom's on the same hop and less the binding. An element's reference is its crystal, relaxed in each functional: α-rhombohedral B; body-centred cubic Ta. A rate is (kT/h) exp(−barrier/kT), with that prefactor assumed, for a guest that is already at the start. It ignores the hop back, and so is no rate of diffusion. Neighbours lie within 0.45 Å of the sum of the two covalent radii. Charges and volumes are Bader's, and are null where the program warned of unstable basins at or beside the guest, and for Be, whose charges proved erratic. Moments are Hirshfeld's, and in a host that is otherwise no magnet a small one on the cell alone may be an artefact. atoms_near lists those within 3.6 Å of the guest, by their x, y and z from it in Å. band is at the one k-point, and gives each image's distance of the guest from its start in Å, and its energy in eV. Of the other bands, an unfinished one was usually stopped as too high, so its top is no saddle, and one to no well ends under 0.05 eV below its top. band's_warnings are the program's own codes. estimated_change_at_a_relaxed_volume_eV comes from the pressures and the bulk modulus, and isn't included in any value.", "lab_check": "This sort of host hasn't been checked. In metallic glasses, changes between guests in the main method's mean activation over the host's own atom missed those in measured activation energies of diffusion by 105% of their size.", "known_errors": "Sites differ, and one guest's barriers in one host scatter by a median 60% of their mean. A missed path leaves a barrier too high. Twice as many bowed paths from another seed moved 48 barriers by a mean of 0.000 eV (0.0% of their mean size). Going from the one k-point to the mesh moved 1309 barriers of voids and vacancies by a mean of 0.05 eV (5% of their mean size), and a 3×3×3 mesh then moved 16 voids' barriers by a mean of 0.02 eV (1% of their mean size). VASP's r²SCAN, on the same structures, differed from 23 barriers by a mean of 0.005 eV (0.5% of their mean size). The test of a top's order left 13 voids' barriers unchanged, 12 of them in metallic glasses. Three more, in trial cells of nitrides, gave no comparison, as the repeat found a lower start. No larger cell was tried.", "the_host": {"cells": "3 periodic cells with no surface, chosen from four or five for a low energy and no strong Bragg peak, though so small a cell can be partly ordered or demixed. Learned potentials quenched them from the melt (NEP89, under 1 GPa, at about 9, 30 and 100 K/ps), with springs to keep hot anions from pairing. The learned PET-MAD-S 1.6 annealed each briefly and kept whichever of 750 or more local disturbances, swaps of unlike atoms among them, lowered it, and r²SCAN relaxed it to about zero stress. Such a glass can still settle further, and a deposited film can be more porous, less pure or crystalline.", "atoms_in_a_cell": {"N": 33, "Si": 22, "Ta": 55}, "in_r²SCAN_without_spin": {"density_g_cm3": 12.28, "one_cell's_rough_bulk_modulus_GPa": 220, "states_at_the_Fermi_level_per_eV_and_atom": 0.37, "mean_Bader_charges_e": {"N": -1.72, "Si": -0.85, "Ta": 1.37}}}, "over_the_hops": {"on_Ta_sites": {"substitution_energy_eV": {"count": 4, "mean": {"r²SCAN": 1.93, "PBEsol": 2.11, "RPBE": 1.74}, "r²SCAN's_range": [1.19, 2.51], "r²SCAN's_standard_error": 0.27, "methods'_agreement_beyond_0.05_eV": {"on_each_member's_sign": {"agree": 4, "disagree": 0}, "on_each_pair's_order": {"agree": 5, "disagree": 1}}}, "binding_to_the_vacancy_eV": {"count": 1, "mean": {"r²SCAN": 0.22, "PBEsol": 0.27, "RPBE": 0.23}, "methods'_agreement_beyond_0.05_eV": {"on_each_member's_sign": {"agree": 1, "disagree": 0}}}, "barrier_eV": {"count": 3, "mean": {"r²SCAN": 1.46, "PBEsol": 1.51, "RPBE": 1.35}, "r²SCAN's_range": [0.9, 2.33], "r²SCAN's_standard_error": 0.44, "methods'_agreement_beyond_0.05_eV": {"on_each_member's_sign": {"agree": 3, "disagree": 0}, "on_each_pair's_order": {"agree": 3, "disagree": 0}}}, "activation_over_the_host's_own_atom_eV": {"count": 1, "mean": {"r²SCAN": -1.25, "PBEsol": -1.24, "RPBE": -1.1}, "methods'_agreement_beyond_0.05_eV": {"on_each_member's_sign": {"agree": 1, "disagree": 0}}}}}, "hops": [{"hop": 1, "cell": 1, "between_sites_of": "Ta", "no_barrier": "Beside this guest, a host atom (Si) moved into the vacancy, so the guest doesn't make this hop.", "no_binding": "The vacancy didn't stay open beside this guest.", "substitution_energy_eV": {"r²SCAN": 2.03, "PBEsol": 1.98, "RPBE": 1.77}, "barrier_of_the_host's_own_atom_eV": {"r²SCAN": 1.83, "PBEsol": 1.65, "RPBE": 1.61}, "vacancy's_formation_energy_with_no_guest_eV": {"r²SCAN": 1.97, "PBEsol": 2.22, "RPBE": 1.62}, "in_r²SCAN": {"with_no_vacancy": {"distance_from_the_site_Å": 0.9, "neighbours": {"N": {"count": 2, "shortest_Å": 1.5, "mean_Å": 1.5}, "Si": {"count": 1, "shortest_Å": 2.33, "mean_Å": 2.33}, "Ta": {"count": 2, "shortest_Å": 2.26, "mean_Å": 2.33}}, "charge_e": 1.06, "volume_Å³": 5.6, "moment_μB": 0.0}, "at_the_start": {"neighbours": {"N": {"count": 2, "shortest_Å": 1.46, "mean_Å": 1.47}, "Ta": {"count": 3, "shortest_Å": 2.3, "mean_Å": 2.55}}, "charge_e": 1.25, "volume_Å³": 5.2, "moment_μB": 0.0, "atoms_near": "N -0.96 -0.09 -1.09; N 1.35 0.60 0.11; Ta 0.24 1.01 2.05; Ta -2.06 1.17 0.24; Si -0.15 -1.62 1.88; N -0.87 2.62 -0.72; Ta 1.14 2.75 -0.18; Si -1.27 -2.73 0.08; Ta -0.51 1.60 -2.53; N -1.95 0.95 2.37; Ta 2.94 0.34 -1.26; Ta -2.92 -1.25 -1.14"}}}, {"hop": 2, "cell": 1, "between_sites_of": "Ta", "doubts": ["At the start, the guest lies over 1 Å from its place in the hop of the host's own atom.", "Some of these results are doubtful; see the notes after them."], "barrier_eV": {"r²SCAN": 1.15, "PBEsol": 1.2, "RPBE": 1.09}, "end_over_start_eV": {"r²SCAN": -0.55, "PBEsol": -0.55, "RPBE": -0.53}, "substitution_energy_eV": {"r²SCAN": 2.51, "PBEsol": 2.75, "RPBE": 2.27}, "binding_to_the_vacancy_eV": {"r²SCAN": 0.22, "PBEsol": 0.27, "RPBE": 0.23}, "activation_over_the_host's_own_atom_eV": {"r²SCAN": -1.25, "PBEsol": -1.24, "RPBE": -1.1}, "barrier_of_the_host's_own_atom_eV": {"r²SCAN": 2.17, "PBEsol": 2.18, "RPBE": 1.96}, "vacancy's_formation_energy_with_no_guest_eV": {"r²SCAN": 1.05, "PBEsol": 1.35, "RPBE": 0.87}, "log10_of_the_hop's_rate_per_s": {"100 °C": {"r²SCAN": -2.6, "PBEsol": -3.4, "RPBE": -1.8}, "400 °C": {"r²SCAN": 4.6, "PBEsol": 4.1, "RPBE": 5.0, "spread": 0.9}}, "in_r²SCAN": {"with_no_vacancy": {"distance_from_the_site_Å": 1.0, "neighbours": {"N": {"count": 1, "shortest_Å": 1.49, "mean_Å": 1.49}, "Si": {"count": 2, "shortest_Å": 2.14, "mean_Å": 2.17}, "Ta": {"count": 3, "shortest_Å": 2.32, "mean_Å": 2.44}}, "charge_e": -0.15, "volume_Å³": 9.7, "moment_μB": 0.0}, "at_the_start": {"neighbours": {"N": {"count": 1, "shortest_Å": 1.47, "mean_Å": 1.47}, "Si": {"count": 2, "shortest_Å": 2.01, "mean_Å": 2.05}, "Ta": {"count": 2, "shortest_Å": 2.35, "mean_Å": 2.45}}, "charge_e": -0.41, "volume_Å³": 12.4, "moment_μB": 0.0, "atoms_near": "N 1.03 -0.93 0.46; Si -1.91 -0.53 -0.30; Si -0.64 1.72 1.01; Ta -0.45 -0.86 2.14; Ta 1.95 0.82 1.42; Si -1.12 -2.13 -1.95; Ta 0.97 -3.07 0.37; Ta 3.06 -1.22 -0.42; N -0.46 2.22 -2.47; N 1.99 -1.91 -2.28"}, "at_the_top": {"neighbours": {"Si": {"count": 2, "shortest_Å": 1.92, "mean_Å": 1.93}, "Ta": {"count": 2, "shortest_Å": 2.43, "mean_Å": 2.59}}, "charge_e": -1.53, "volume_Å³": 17.3, "moment_μB": 0.0}, "moving_most_across_the_top": "the guest", "at_the_end": {"neighbours": {"Si": {"count": 3, "shortest_Å": 2.01, "mean_Å": 2.14}, "Ta": {"count": 2, "shortest_Å": 2.24, "mean_Å": 2.31}}, "charge_e": -1.56, "volume_Å³": 14.8, "moment_μB": 0.0}, "jump_Å": 3.78, "neighbours_left_behind": 4, "other_atoms_that_moved_over_1_Å": [], "band": [[0.0, 0.0], [0.7, 1.17], [0.67], [2.5, -0.74], [2.9, -0.94], [3.3, -0.03], [3.8, -0.68], [3.8, -0.68]], "band's_warnings": ["neb_end_point"], "other_bands'_tops_eV": ["1.23"], "moved_with_spin": false, "rise_in_the_cell's_pressure_from_start_to_top_GPa": 0.37, "estimated_change_at_a_relaxed_volume_eV": {"barrier": -0.01}}, "notes_on_the_results": {"doubts": ["At the end, the guest lies over 1 Å from its place in the hop of the host's own atom."]}}, {"hop": 3, "cell": 2, "between_sites_of": "Ta", "no_binding": "The guest's places with and without the vacancy are 1.4 Å apart, so the difference between two sites might count as binding.", "doubts": ["Some of these results are doubtful; see the notes after them."], "barrier_eV": {"r²SCAN": 0.9, "PBEsol": 0.81, "RPBE": 0.83}, "end_over_start_eV": {"r²SCAN": 0.51, "PBEsol": 0.38, "RPBE": 0.46}, "substitution_energy_eV": {"r²SCAN": 1.97, "PBEsol": 2.13, "RPBE": 1.85}, "barrier_of_the_host's_own_atom_eV": {"r²SCAN": 1.39, "PBEsol": 1.46, "RPBE": 1.3}, "vacancy's_formation_energy_with_no_guest_eV": {"r²SCAN": 1.2, "PBEsol": 1.54, "RPBE": 0.99}, "log10_of_the_hop's_rate_per_s": {"100 °C": {"r²SCAN": 0.7, "PBEsol": 1.9, "RPBE": 1.7, "spread": 1.2}, "400 °C": {"r²SCAN": 6.4, "PBEsol": 7.1, "RPBE": 7.0, "spread": 0.7}}, "host_settled_by_eV": {"r²SCAN": 0.08}, "in_r²SCAN": {"with_no_vacancy": {"distance_from_the_site_Å": 0.8, "neighbours": {"N": {"count": 1, "shortest_Å": 1.44, "mean_Å": 1.44}, "Si": {"count": 1, "shortest_Å": 2.27, "mean_Å": 2.27}, "Ta": {"count": 2, "shortest_Å": 2.32, "mean_Å": 2.39}}, "charge_e": 0.39, "volume_Å³": 8.2, "moment_μB": 0.0}, "at_the_start": {"neighbours": {"N": {"count": 1, "shortest_Å": 1.41, "mean_Å": 1.41}, "Si": {"count": 2, "shortest_Å": 2.1, "mean_Å": 2.12}, "Ta": {"count": 1, "shortest_Å": 2.7, "mean_Å": 2.7}}, "charge_e": 0.21, "volume_Å³": 10.2, "moment_μB": 0.0, "atoms_near": "N 0.85 -1.10 -0.27; Si 0.22 0.93 1.87; Si -1.67 0.37 -1.30; Si -0.04 2.11 -1.60; Ta -0.51 -2.11 -1.60; N 2.76 1.01 -0.30; N -0.88 2.38 1.60; Ta 2.71 -0.79 -1.26; Ta 1.65 -2.75 0.82; Ta -2.70 1.45 1.24; N -2.05 -2.60 -0.28; Si 0.17 -2.05 2.81"}, "at_the_top": {"neighbours": {"N": {"count": 1, "shortest_Å": 1.42, "mean_Å": 1.42}, "Si": {"count": 2, "shortest_Å": 2.15, "mean_Å": 2.15}, "Ta": {"count": 2, "shortest_Å": 2.47, "mean_Å": 2.62}}, "charge_e": 0.39, "volume_Å³": 9.2, "moment_μB": 0.0, "atoms_near": "N 0.86 -0.10 -1.13; N -1.56 -1.21 -0.67; Si 0.16 -1.07 1.85; Si 0.22 1.84 1.11; Ta 1.70 -1.79 -0.12; Ta -0.53 -1.00 -2.54; Si -1.69 1.40 -2.43; N 0.52 -2.94 -1.57; Ta 2.64 0.20 -2.12; N 3.25 -0.74 0.66; Ta -1.11 -3.23 -0.32; N -0.85 3.27 0.59"}, "moving_most_across_the_top": "N, 2.1 Å from the guest", "at_the_end": {"neighbours": {"N": {"count": 2, "shortest_Å": 1.48, "mean_Å": 1.51}, "Si": {"count": 2, "shortest_Å": 2.18, "mean_Å": 2.24}, "Ta": {"count": 2, "shortest_Å": 2.49, "mean_Å": 2.58}}, "charge_e": 1.05, "volume_Å³": 6.3, "moment_μB": 0.0}, "jump_Å": 1.52, "neighbours_left_behind": 1, "other_atoms_that_moved_over_1_Å": ["N 1.1"], "band": [[0.0, 0.0], [0.5, 0.28], [1.1, 0.11], [1.4, -0.18], [1.4, 0.29], [1.4, 0.99], [1.5, 0.57]], "band's_warnings": ["neb_end_point"], "moved_with_spin": false, "rise_in_the_cell's_pressure_from_start_to_top_GPa": -0.45, "estimated_change_at_a_relaxed_volume_eV": {"barrier": 0.0}}, "notes_on_the_results": {"doubts": ["At the start, a host atom lies over 1 Å from its place in the hop of the host's own atom."]}}, {"hop": 4, "cell": 3, "between_sites_of": "Ta", "left_the_site": "With no vacancy beside it, the guest slid 1.6 Å off the site.", "no_binding": "The guest's places with and without the vacancy are 1.7 Å apart, so the difference between two sites might count as binding.", "doubts": ["Some of these results are doubtful; see the notes after them."], "barrier_eV": {"r²SCAN": 2.33, "PBEsol": 2.51, "RPBE": 2.13}, "end_over_start_eV": {"r²SCAN": 1.93, "PBEsol": 2.16, "RPBE": 1.8}, "substitution_energy_eV": {"r²SCAN": 1.19, "PBEsol": 1.58, "RPBE": 1.06}, "barrier_of_the_host's_own_atom_eV": {"r²SCAN": 1.68, "PBEsol": 1.61, "RPBE": 1.57}, "log10_of_the_hop's_rate_per_s": {"100 °C": {"r²SCAN": -18.6, "PBEsol": -21.0, "RPBE": -15.9, "spread": 5.1}, "400 °C": {"r²SCAN": -4.3, "PBEsol": -5.7, "RPBE": -2.8, "spread": 2.9}}, "in_r²SCAN": {"with_no_vacancy": {"neighbours": {"N": {"count": 1, "shortest_Å": 1.43, "mean_Å": 1.43}, "Si": {"count": 1, "shortest_Å": 2.19, "mean_Å": 2.19}, "Ta": {"count": 4, "shortest_Å": 2.25, "mean_Å": 2.35}}, "charge_e": -0.11, "volume_Å³": 8.7, "moment_μB": 0.0}, "at_the_start": {"neighbours": {"N": {"count": 2, "shortest_Å": 1.51, "mean_Å": 1.53}, "Si": {"count": 1, "shortest_Å": 2.09, "mean_Å": 2.09}, "Ta": {"count": 4, "shortest_Å": 2.41, "mean_Å": 2.71}}, "charge_e": 0.71, "volume_Å³": 7.0, "moment_μB": 0.0, "atoms_near": "N -0.06 0.00 -1.51; N 0.27 1.42 0.56; Si -1.34 -1.25 0.99; Ta 1.91 -0.61 -1.33; Ta -1.46 1.45 -1.48; Si 0.57 -0.56 2.70; Ta 0.86 -2.62 0.89; Ta 2.20 1.54 1.31; N 2.05 1.32 -2.06; N 3.27 0.14 0.21; N -2.00 2.69 -0.04; Ta -0.29 1.96 2.71; Ta 0.03 3.39 -0.12; Si -3.35 -0.89 -0.10; Ta -0.42 -1.01 -3.34"}, "at_the_top": {"neighbours": {"N": {"count": 1, "shortest_Å": 1.5, "mean_Å": 1.5}, "Si": {"count": 1, "shortest_Å": 2.12, "mean_Å": 2.12}, "Ta": {"count": 2, "shortest_Å": 2.24, "mean_Å": 2.28}}, "charge_e": -0.08, "volume_Å³": 9.5, "moment_μB": 0.0, "atoms_near": "N 0.47 1.37 -0.40; Si -0.79 -1.89 -0.54; Ta 0.95 0.11 -2.03; Ta -0.11 -1.20 1.97; Si -2.33 0.67 -0.01; N -0.07 0.93 2.27; Ta -0.10 2.78 1.17; N 3.03 0.63 0.26; Ta 2.15 0.79 2.21; N -0.56 1.10 -2.94; Ta -2.09 -0.27 -2.47; Ta -0.42 2.91 -1.66; Ta 2.46 2.22 -0.69; N 2.37 -1.19 -2.13; Ta -2.26 1.02 2.53; Si 0.74 -3.50 0.41"}, "moving_most_across_the_top": "the guest", "at_the_end": {"neighbours": {"N": {"count": 1, "shortest_Å": 1.47, "mean_Å": 1.47}, "Si": {"count": 2, "shortest_Å": 2.01, "mean_Å": 2.11}, "Ta": {"count": 4, "shortest_Å": 2.26, "mean_Å": 2.64}}, "charge_e": -0.32, "volume_Å³": 9.9, "moment_μB": 0.0}, "jump_Å": 3.46, "neighbours_left_behind": 6, "other_atoms_that_moved_over_1_Å": [], "band": [[0.0, 0.0], [0.9, 0.51], [1.1, 0.6], [1.3, 0.91], [1.13], [1.8, 1.42], [2.0, 1.55], [2.4, 1.95], [2.7, 2.23], [3.2, 1.89], [3.5, 1.92]], "band's_warnings": ["neb_end_point"], "other_bands'_tops_eV": ["2.53"], "moved_with_spin": false, "rise_in_the_cell's_pressure_from_start_to_top_GPa": 1.12, "estimated_change_at_a_relaxed_volume_eV": {"barrier": 0.05}}, "notes_on_the_results": {"doubts": ["At the start, a host atom lies over 1 Å from its place in the hop of the host's own atom.", "At the end, a host atom lies over 1 Å from its place in the hop of the host's own atom."]}}], "run_times": ["r²SCAN relaxations and elastic bands in our DFT code, for a hop into a vacancy, 4 runs (109 atoms): 32 to 40 s each on one H200.", "searches for lower electronic states, and single points in r²SCAN, PBEsol and RPBE, in our DFT code, 7 runs (109 to 110 atoms): 40 to 133 s each on one H200.", "a search for paths on the learned potential PET-MAD-S 1.6, 4 runs (109 atoms): 50 to 673 s each on 4 vCPUs (Intel Xeon).", "r²SCAN relaxations and elastic bands in our DFT code, for a hop into a vacancy, 4 runs (109 atoms): 46 to 153 s each on one H100.", "searches for lower electronic states, and single points in r²SCAN, PBEsol and RPBE, in our DFT code, 9 runs (109 to 110 atoms): 41 to 125 s each on one H100.", "r²SCAN relaxations in our DFT code, of a guest on the host's site, 4 runs (110 atoms): 232 to 1,136 s each on 8 vCPUs (AMD EPYC, Intel Xeon).", "r²SCAN relaxation of an element's crystal in our DFT code, 2 runs (1 to 12 atoms): 8 to 11 s each on 8 vCPUs (AMD EPYC).", "PBEsol relaxation of an element's crystal in our DFT code, 2 runs (1 to 12 atoms): 7 to 8 s each on 8 vCPUs (AMD EPYC).", "RPBE relaxation of an element's crystal in our DFT code, 2 runs (1 to 12 atoms): 7 to 9 s each on 8 vCPUs (AMD EPYC)."]}